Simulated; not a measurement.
{"formula": "Ge3Se4", "space_group": "C2/m", "property": "surface energy and work function", "of": {"face": "(0 0 1)", "terminations": ["Ge, with Se at 1.03 Å beneath it as cut", "Se, with Ge at 0.20 Å beneath it as cut"]}, "method": {"name": "r²SCAN on a slab", "program": "dft", "known_error": "In our r²SCAN tests, work functions were 0.2 eV too low on average and up to 0.7 (37 faces of 16 crystals), and five elements' mean surface energies within 21% of measurement; compounds' are untested."}, "notes": ["The surface stress is rough: in our test on one face of a metal, it went from 0.8 to 1.9 N/m with the mesh and the thickness.", "The cut breaks 14.7 Ge–Se (2.74 to 2.84 Å) bonds per nm², for the two new faces together.", "The slab's two sides differ, so its energy and stress are their means, and any pair of numbers is in the order of the terminations.", "The slab is bare and stoichiometric. A learned potential (PET-OMat) chose its cut and starting positions, from which r²SCAN relaxed it, with its middle held. A reconstruction may have been missed, and no other thickness was tried."], "caution": "Some of these results are doubtful; see the notes after them.", "structure": {"cell": {"a": 14.49, "b": 3.759, "c": 6.601, "beta": 116.31}, "sites": [["Ge", "2a", 0, 0, 0], ["Ge", "4i", 0.261, 0, 0.2813], ["Se", "4i", 0.126, 0, 0.4556], ["Se", "4i", 0.3742, 0, 0.0332]], "relaxed_in": "r²SCAN", "starting_structure": "a calculated one from the Alexandria database", "slab": {"atoms": 21, "thickness_A": 17.8, "surface_cell": {"a": 3.76, "b": 7.48, "gamma": 75.5}}}, "values": {"mean_surface_energy_J_per_m2": 0.17, "work_function_eV": [4.76, 5.34], "mean_tensile_surface_stress_averaged_over_directions_N_per_m": 0.5, "outer_atoms_move_out_from_slab_middle_A": [{"Ge": -0.05}, {"Se": -0.17}]}, "ground_state": {"method": "r²SCAN", "program": "dft", "energy_above_hull_meV_per_atom": 133, "magnetic_order": "none"}, "notes_on_the_results": {"notes": ["The atoms of so soft a crystal can stay where the learned potential left them, with forces under the limit, so the outer atoms' moves are unsure.", "Another cut of this face gives 0.2 J/m², as the mean of its two sides."]}, "run_times": {"this_property": ["The learned potential PET-OMat, first guess at the structure, which DFT may not use (7 atoms): 10 s on 4 vCPUs (AMD EPYC).", "The learned potential PET-OMat, screening and relaxations of candidate slabs, 3 runs (at most 112 atoms): from 59 s (1 face) to 3.6 min (15 faces) on 16 vCPUs (AMD EPYC), summing to 6.3 min.", "r²SCAN relaxation in a fixed cell, 2 runs (cell with vacuum): 2.8 min (14 atoms, 60 k-points, 5 steps) and 3.5 min (21 atoms, 50 k-points, 7 steps) on 4 vCPUs (Intel Xeon 6975P-C).", "r²SCAN relaxation in a fixed cell, 3 runs (cell with vacuum): from 48 s (28 atoms, 30 k-points, 8 steps) to 2.6 min (42 atoms, 30 k-points, 7 steps) on 16 vCPUs (AMD EPYC), summing to 4.5 min.", "r²SCAN single point, 4 runs: from 1.9 min (7 atoms, 1,350 k-points) to 3.3 min (7 atoms, 1,440 k-points) on 4 vCPUs (Intel Xeon), summing to 10 min.", "r²SCAN single point, 6 runs: from 29 s (7 atoms, 1,320 k-points) to 68 s (14 atoms, 750 k-points) on 16 vCPUs (AMD EPYC), summing to 5.0 min.", "Together these used 5.3 vCPU-hours.", "These runs were for 5 cuts of its faces together."]}}